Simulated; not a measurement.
{"material": "amorphous Si₅₄Na₃₀Al₁₆ oxide", "nominal_atomic_percent": {"Al": 6.48, "Na": 12.15, "O": 59.51, "Si": 21.86}, "how_its_cells_were_made": "The learned potential PET-MAD-S 1.6 cooled 6 melts of about 100 atoms (starting temperature 3600 to 4200 K) at 79 to 93 K/ps, with its pressure corrected to DFT's, to 45% of their starting temperature, and then to 300 K in a few ps. VASP, in r²SCAN+rVV10 without spin, then relaxed each glass's atoms and volume at 0 K. Springs kept the hot anions from pairing. So fast a quench leaves more disorder than a real glass has, and the composition may really crystallise or unmix.", "cell": "Number 5 of 6. One cell's values scatter about the glass's.", "atoms_in_the_cell": {"Al": 6, "Na": 12, "O": 59, "Si": 22}, "structure": {"method": "A learned potential's quench, last relaxed in r²SCAN+rVV10 by our DFT code.", "cubic_cell_side_angstrom": 10.98, "positions_angstrom": {"Al": [[10.1, 1.16, 8.17], [8.05, 0.95, 2.37], [3.95, 1.75, 0.22], [10.95, 2.96, 1.44], [6.09, 10.32, 0.85], [2.86, 8.05, 4.57]], "Na": [[7.97, 5.32, 8.28], [6.83, 5.99, 0.27], [3.07, 3.6, 5.58], [0.47, 5.25, 3.64], [7.71, 10.56, 5.77], [5.74, 2.8, 2.17], [1.53, 9.78, 7.73], [9.84, 4.14, 9.88], [8.62, 8.49, 9.56], [3.34, 4.04, 9.01], [0.01, 5.68, 6.76], [5.08, 10.66, 3.67]], "O": [[0.62, 10.7, 4.5], [7.18, 1.56, 9.67], [7.84, 7.59, 5.95], [8.01, 7.59, 3.29], [1.44, 7.42, 8.12], [9.48, 2.87, 7.84], [9.32, 3.24, 5.17], [10.21, 6.28, 9.08], [7.68, 2.41, 3.24], [6.02, 8.99, 1.91], [2.68, 0.08, 6.29], [2.35, 5.16, 7.1], [5.58, 3.58, 5.6], [6.75, 6.85, 9.2], [7.31, 1.97, 6.49], [9.62, 8.99, 4.91], [5.83, 8.36, 4.42], [5.42, 10.83, 5.84], [7.58, 4.13, 10.38], [8.8, 1.14, 0.8], [9.89, 6.28, 4.86], [10.59, 9.15, 2.48], [0.87, 10.96, 0.08], [3.6, 2.14, 1.85], [2.76, 1.38, 4.14], [0.76, 6.67, 1.78], [4.2, 10.68, 8.29], [3.34, 5.63, 1.33], [4.95, 4.56, 3.39], [7.4, 10.13, 10.71], [0.27, 8.46, 10.25], [2.56, 1.91, 10.19], [1.91, 8.89, 1.39], [5.67, 8.2, 7.17], [3.09, 9.73, 4.11], [1.24, 7.86, 3.98], [6.38, 0.59, 1.99], [3.06, 7.72, 6.25], [9.61, 0.81, 6.49], [9.78, 3.79, 2.56], [9.05, 0.07, 3.49], [7.54, 4.77, 4.05], [1.69, 6.2, 10.35], [4.07, 6.63, 8.47], [1.01, 4.29, 0.97], [3.64, 6.85, 3.66], [5.16, 2.9, 10.64], [2.25, 3.87, 3.54], [10.9, 2.38, 10.7], [5.76, 6.05, 5.55], [5.77, 6.54, 2.24], [6.17, 3.55, 8.25], [2.59, 9.48, 9.87], [0.78, 0.99, 8.59], [4.57, 10.96, 10.96], [4.5, 1.92, 7.12], [0.97, 1.85, 2.29], [9.28, 0.1, 9.27], [5.08, 8.71, 9.76]], "Si": [[2.22, 10.95, 4.69], [5.43, 7.53, 8.66], [8.94, 7.51, 4.7], [5.92, 2.69, 6.9], [6.44, 7.88, 2.95], [10.25, 10.04, 3.83], [2.35, 2.42, 2.9], [8.65, 3.58, 3.7], [6.02, 4.76, 4.61], [6.23, 7.59, 5.81], [4.26, 0.31, 6.78], [8.92, 2.28, 6.41], [6.57, 3.06, 9.82], [0.58, 7.02, 9.46], [8.23, 0.52, 10.4], [1.04, 1.35, 10.16], [2.77, 6.67, 7.42], [4.29, 5.87, 2.63], [1.37, 9.46, 10.95], [1.73, 5.67, 0.91], [4.11, 9.98, 9.7], [0.9, 8.15, 2.45]]}}, "density": {"method": "The volume that VASP's r²SCAN+rVV10 gave after the learned potential's quench.", "known_error": "It was 4% from the measured density (root mean square) in 45 oxide glasses and dense films.", "g_per_cm3": 2.51}, "thermal_conductivity": {"method": "Calculated by the harmonic theory of Allen and Feldman, in r²SCAN+rVV10 without spin, by our plane-wave PAW DFT code. That relaxed the cell's atoms again at its volume, to 0.003 eV/Å, and found its force constants by perturbation theory, at 500 eV and Γ. They were interpolated to 4×4×4 wavevectors, with the long-ranged forces of the Born charges. A mode's diffusivity sums its couplings to the others by the heat flux, and we gave that sum's delta function a Gaussian's standard deviation of 1.3 meV, which is four spacings of the lower half of the modes. The modes have Bose–Einstein statistics, and the structure is frozen at every temperature. Anharmonicity, the long free paths of sound waves, any electrons' heat and a film's interfaces are left out.", "known_error": "It usually reads low, and it failed its check on films. For about 55 bulk oxide glasses at room temperature, it gave a median 0.8 of the measured value, and 0.65 to 1.1 for eight in ten. About a quarter of those were measured as diffusivities, which we multiplied by our own heat capacities. For 19 oxide and nitride films the median was 0.8 too, but that range was 0.5 to 1.6, and it predicted the changes between one laboratory's films no better than assuming none. In–Zn and In–Ga–Zn oxides read 0.45 to 0.75, and no oxide of Hf or Zr could be checked. Other temperatures are nearly unchecked, and the cold values can be much lower still, as Si₃N₄'s was at 100 K.", "at_300_k_w_per_m_k": 0.917, "along_x_y_and_z_at_300_k_w_per_m_k": [0.943, 0.84, 0.969], "by_temperature_w_per_m_k": {"100 K": 0.491, "150 K": 0.661, "200 K": 0.775, "250 K": 0.857, "300 K": 0.917, "400 K": 1.0, "500 K": 1.05, "600 K": 1.09}}, "dielectric_response": {"method": "Perturbation theory in r²SCAN+rVV10 by our DFT code, on a shifted 2×2×2 mesh, with the ions' part from the harmonic modes at Γ. One soft mode can dominate that part in a cell.", "known_error": "These weren't themselves checked against measurements. In 356 oxide cells both constants were a median 2% above those of a method in VASP, whose static constant erred by about 25% against measured oxides. That one was 1.6 to 1.8 times too high for five of nine films with much La or Zr, and only 0.4 to 0.6 of the four highest measured constants, those of Nb₂O₅, SrTa₂O₆, LaLuO₃ and a bismuth borate.", "electronic_dielectric_constant": 2.32, "static_dielectric_constant": 6.79, "mean_born_charges_e": {"Al": 2.61, "Na": 1.09, "O": -1.63, "Si": 3.07}}, "run_times": ["r²SCAN+rVV10 relaxation, perturbation theory with a field and Allen–Feldman sums in our DFT code (99 atoms): 415 s on 16 vCPUs (AMD EPYC)."]}